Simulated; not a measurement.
{"formula": "InSiSe3", "space_group": "C2/m", "property": "point defect", "of": {"defect": "Br on Se's site", "site": ["Se", "4i", 0.3118, 0, 0.3888]}, "method": {"name": "r²SCAN+rVV10 supercell at one k-point, searched from several starting structures in PBEsol, corrected for its size, and set against HSE06's band edges", "program": "VASP 6.6.1, with our DFT code for the band edges and the permittivity, and pydefect 0.10.1 for the correction"}, "notes": ["Only the nearest neighbours are listed, so longer bonds may be left out."], "caution": "Some of these results are doubtful; see the notes after them.", "structure": {"cell": {"a": 13.063, "b": 3.724, "c": 10.424, "beta": 91.78}, "sites": [["In", "4i", 0.0912, 0, 0.4362], ["Si", "4i", 0.403, 0, 0.2054], ["Se", "4i", 0.1432, 0, 0.9197], ["Se", "4i", 0.3118, 0, 0.3888], ["Se", "4i", 0.4239, 0, 0.7574]], "relaxed_in": "r²SCAN+rVV10", "starting_structure": "a calculated one from the Alexandria database"}, "values": {"host_band_gap_eV": 1.25, "stable_charges": [1, -1], "transition_levels": [{"charges": "+1/-1", "above_valence_band_eV": 0.97, "below_conduction_band_eV": 0.29}], "formation_energy_with_fermi_level_at_valence_band_top_eV": {"+1": 0.09, "-1": 2.02}, "formation_energy_with_fermi_level_in_mid_gap_eV": 0.72, "growth_for_these_energies": {"favours_the_defect": "most", "chemical_potentials_from_elements_at_0_K_eV": {"Br": -1.23, "Se": -0.76}, "in_equilibrium_with": ["the phases into which the crystal would decompose, in its place", "elemental Si", "solid InSe from the Materials Project", "solid SiSe₂ (structure by analogy)", "solid InSeBr (structure by analogy)"]}}, "ground_state": {"method": "r²SCAN+rVV10", "program": "our DFT code", "energy_above_hull_meV_per_atom": 112, "magnetic_order": "none"}, "notes_on_the_results": {"notes": ["Charges from +1 to −1 were calculated, in a supercell of 50 atoms whose images lie 10.4 Å apart. There, at one mean-value k-point, away from Γ, VASP relaxed twelve defect structures with PBEsol, and then, with r²SCAN+rVV10, the best at each charge that the defect held. A relaxation stops, often at its first step in the second functional, once it is predicted to gain under 4 meV more in the first or 8 meV in the second, and that gain is counted. One that runs out of steps may have up to 50 meV left. The size correction (after Kumagai and Oba) uses a static permittivity of 8.6 to 19.3 by axis. Of three sites it is on the one that is lowest at a charge of +1, by 0.11 and 0.43 eV in PBEsol. Its other charges were started only there, and on another site its levels may differ.", "Aligned by the mean electrostatic potential, HSE06's valence-band top lies 0.16 eV below r²SCAN+rVV10's, and its conduction-band bottom 0.20 eV above r²SCAN+rVV10's, whose gap is 0.90 eV with the supercell's settings. Unless it is said below, a deep level stays put while those edges move, so its depth changes by that edge's shift.", "The level (+1/−1) takes more than one electron at once (negative U), and there the charge 0 lies 0.27 eV higher by a hydrogen-like estimate.", "At a charge of +1, it has 1 Si at 2.29 Å, where Se had 1 Si at 2.28 Å, and lies 0.3 Å off the site. At a charge of −1, it has 3 In at 2.75 to 3.03 Å, where Se had 1 Si at 2.28 Å and 3 In at 2.87 to 2.94 Å (of which 1 Si is now 3.88 Å away), and one Si atom has moved 1.6 Å away from the defect's site.", "These energies put the crystal 59 meV per atom above its competing phases of other formulas, so it is taken as level with them, which narrows the chemical potentials' range or fixes them.", "At a charge of −1 the extra electrons spread widely from each of the search's usual starting structures that settled in PBEsol, whose conduction band lies too low. So three distorted starting structures were relaxed again at a k-point where that band lies 0.48 eV higher. The lowest structure that kept those electrons localised was relaxed in r²SCAN+rVV10 at the usual k-point, and kept them there too.", "Br₂ is taken as no richer than at 1000 K and 1 bar, and all else is at 0 K. No growth is in equilibrium with so unstable a crystal. Its own atoms' chemical potentials are on average 0.06 eV higher than those that are used, and one element's may be many times that, which would shift the formation energies, but not the levels.", "The remaining notes are on the crystal's structure and ground state.", "The crystal lies 112 meV per atom above another structure of this formula, one built by analogy with a form of InSiTe₃, in space group P-31m.", "At its size, the gap in r²SCAN+rVV10 is typically 20 to 40% too narrow, by our tests, and can be under half the real one."], "on_the_method": {"known_error": "Twenty donors' levels were 0.15 eV from measured ones on average, but the seven deeper than 0.1 eV were 0.4 off and the worst 1.4; formation energies were 0.5 eV off for Schottky and Frenkel pairs, nearly all in halides, and a like calculation of neutral oxygen vacancies was 0.8 eV off."}}, "run_times": {"this_property": ["Our DFT code, r²SCAN single point, 2 runs (10 atoms): 14 s (40 k-points) and 23 s (160 k-points) on 4 vCPUs (AMD EPYC).", "Our DFT code, r²SCAN single point with band energies (10 atoms, 40 k-points, bands at 100 k-points): 13 s on 16 vCPUs (AMD EPYC).", "Our DFT code, r²SCAN single point with band energies, 2 runs (10 atoms, 40 k-points): 21 s (bands at 54 k-points) and 25 s (bands at 50 k-points) on 4 vCPUs (AMD EPYC).", "Our DFT code, HSE06 single point with band energies (10 atoms, 80 k-points, bands at 4 k-points): 3.2 min on 16 vCPUs (AMD EPYC).", "Our DFT code, r²SCAN single point with band energies (10 atoms, 96 k-points, bands at 4 k-points): 28 s on 4 vCPUs (Intel Xeon).", "Our DFT code, r²SCAN DFPT Γ-point phonons, permittivity and Born charges with their ground state (10 atoms, 96 k-points, further k-points of its own for the field's response): 44 s on 16 vCPUs (AMD EPYC).", "pydefect, finite-size charge corrections, 12 runs: 2 to 3 s each on 4 vCPUs (AMD EPYC), summing to 28 s.", "Its runs, timed or not, include those on the perfect crystal, and any on an element, but not those behind its hull of competing phases."]}}